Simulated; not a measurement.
{"formula": "SiTe2", "space_group": "P2_1/c", "property": "relaxed structure and formation energy", "method": {"name": "r²SCAN+rVV10", "program": "dft", "known_error": "On layered crystals in our tests, it missed measured formation enthalpies by 0.08 eV per atom and volumes by 1.9% on average. Its competing phases and elements may have used any of our builds. Put on one zero, their energies agreed within 0.13 meV per atom in nine of ten, but about one magnetic run in fifty ended in another state."}, "notes": ["A learned potential took the relaxation's first steps, and DFT finished it. No distortion of lower symmetry was looked for, except any that an order of spins or orbitals brings, so the crystal may be unstable against one.", "The values with spin–orbit coupling rest on a further run, with no atom moved. All the others leave it out.", "The hull is built from a list of measured and predicted phases of these elements, in the same method. Most of those were relaxed by a learned potential and then loosely by DFT, which in a few left the potential's cell as it was.", "A label such as Te1 counts that element's sites, in the structure's order.", "The formation energy is relative to diamond Si and trigonal Te.", "Without spin–orbit coupling, a narrow gap in r²SCAN+rVV10 of a compound of Sb, Te, Hg or Tl can be too wide as well as too narrow.", "With spin–orbit coupling a gap in r²SCAN+rVV10 is usually too narrow, so it needn't be nearer the real one than the gap without."], "structure": {"cell": {"a": 6.697, "b": 9.222, "c": 6.615, "beta": 98.33}, "sites": [["Si", "4e", 0.1218, 0.1346, 0.1179], ["Te", "4e", 0.2521, 0.6063, 0.5048], ["Te", "4e", 0.2538, 0.132, 0.4941]], "relaxed_in": "r²SCAN+rVV10", "before_relaxation": {"source": "a guess, made by putting other elements into another crystal's structure, and relaxing or resizing it with learned potentials", "space_group": "P2_1/c", "cell": {"a": 7.188, "b": 8.854, "c": 6.746, "beta": 103.96}, "sites": [["Si", "4e", 0.1224, 0.1349, 0.1245], ["Te", "4e", 0.2376, 0.6147, 0.5144], ["Te", "4e", 0.2575, 0.1274, 0.506]]}}, "values": {"formation_energy_eV_per_atom": -0.076, "energy_above_hull_meV_per_atom": 7, "cohesive_energy_eV_per_atom": 3.35, "band_gap_eV": 0.96, "gap_is_direct": false, "least_direct_gap_eV": 1.4, "density_g_per_cm3": 4.66, "volume_Å3_per_atom": 33.68, "magnetic_order": "none", "formation_energy_with_spin_orbit_eV_per_atom": -0.068, "band_gap_with_spin_orbit_eV": 0.79, "least_direct_gap_with_spin_orbit_eV": 1.38, "dimensions_of_bonding": 2, "is_polar": false, "nearest_neighbours_Å": {"Si–Te": 2.51}, "neighbours": {"Si": "4 Te at 2.51 to 2.54 Å [SiTe₄ tetrahedron, angles 100 to 120°]", "Te1": "2 Si at 2.53 and 2.54 Å (80° apart)", "Te2": "2 Si at 2.51 and 2.52 Å (103° apart)"}, "shortest_distances_of_other_pairs_Å": {"Si–Si": 3.24}, "lowest_mixture_of_other_formulas": [{"formula": "Si2Te3", "space_group": "P1", "share_of_atoms": 0.833, "formation_energy_eV_per_atom": -0.097, "structure_is_from": "our own calculations"}, {"formula": "Te", "share_of_atoms": 0.167}], "energy_above_that_mixture_meV_per_atom": 5}, "measured": ["Measured on SiTe2 (phase not stated): density 4.39 g/cm³.", "Measured on SiTe2 (CdI2 type, P-3m1): density 4.39 g/cm³ (pycnometry)."], "notes_on_the_results": {"notes": ["Through its 4 Te, Si shares an edge with 1 Si, and corners with 2 Si (Si–Te–Si 103°).", "The strongest bonds, judged by their lengths, form layers, and the shortest contact between those is Te–Te at 3.86 Å.", "The crystal lies 7 meV per atom above another structure of this formula, one built by analogy with a form of SiS₂, in space group P2_1/c too, whose strongest bonds, judged by their lengths, form a three-dimensional network. That structure has a formation energy of −0.082 eV per atom and 32.6 Å³ per atom, and is listed with 36 atoms in its primitive cell. On its own mesh of k-points, that structure's gap is 1.0 eV in r²SCAN+rVV10.", "No moments survive from a start with parallel spins.", "The band gap is indirect, from Γ to a point near k = (0.43, 0.01, −0.34). The least direct gap lies at a point near k = (0.47, 0.17, −0.36). Here k is in the reciprocal axes of the conventional cell."]}, "run_times": {"relaxation_and_ground_state": ["The learned potential PET-MAD, first guess at the structure, which DFT may not use (12 atoms): 11 s on 4 vCPUs (Intel Xeon).", "r²SCAN+rVV10 single point, 2 runs (12 atoms): 8 s (16 k-points) and 14 s (24 k-points, spin-polarised) on 4 vCPUs (AMD EPYC).", "r²SCAN+rVV10 relaxation, 3 runs (12 atoms): from 6 s (24 k-points, 2 steps) to 15 s (24 k-points, 10 steps) on 16 vCPUs, summing to 31 s.", "r²SCAN+rVV10 single point with band energies, 3 runs (12 atoms, 24 k-points): from 6 s (bands at 41 k-points) to 9 s (bands at 47 k-points) on 16 vCPUs (AMD EPYC), summing to 23 s.", "r²SCAN+rVV10+SOC single point with band energies, 2 runs (12 atoms, 16 k-points): 19 s (with a search for the band edges over many further k-points) and 21 s (bands at 16 k-points) on 16 vCPUs (AMD EPYC).", "Together these used 27 vCPU-minutes."]}}